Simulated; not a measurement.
{"formula": "NdBi", "space_group": "Fm-3m", "property": "plasma frequency and Fermi velocity", "method": {"name": "r²SCAN+rVV10", "program": "Our DFT code and BoltzTraP2 26.3.1", "known_error": "In our tests on 28 metals, its plasma frequencies missed the measured ones by 13% in the median and were mostly too high, most of all in the magnets Fe and FeSn, at 1.7 and 2.6 times the measured."}, "notes": ["BoltzTraP2 interpolated the bands from 256 irreducible k-points. The sums over the Fermi surface are at 300 K, without spin–orbit coupling. The plasma frequency is Drude's, unscreened. All electrons are taken to have one mean free path λ, which isn't calculated. Correlations that make electrons heavier are left out.", "The remaining notes are on the crystal's structure and ground state.", "Nd is calculated as trivalent, with its 4f electrons held in the core, so their moment and levels are left out. Its PAW file is pslibrary's, regenerated with an added f projector that was set by agreement with VASP.", "The ground state's values with spin–orbit coupling are our DFT code's without it, plus the changes that VASP finds in r²SCAN, since our DFT code can't add it with our PAW files that hold 4f electrons in the core."], "structure": {"cell": {"a": 6.47}, "sites": [["Nd", "4a", 0, 0, 0], ["Bi", "4b", 0.5, 0.5, 0.5]], "relaxed_in": "r²SCAN+rVV10", "starting_structure": "a measured one from the Crystallography Open Database"}, "values": {"plasma_frequency_eV": 2.31, "rms_fermi_velocity_1e5_m_per_s": 7.58, "resistivity_times_mean_free_path_1e-16_ohm_m2": 71.3}, "ground_state": {"method": "r²SCAN+rVV10", "program": "our DFT code", "energy_above_hull_meV_per_atom": 0, "magnetic_order_without_4f_moments": "none"}, "notes_on_the_results": {"notes": ["On their own k-mesh, these sums have 0.12 states per eV and atom at the Fermi level."]}, "run_times": {"this_property": ["Our DFT code, r²SCAN+rVV10 single point with band energies, 5 runs (2 atoms, 9×9×9 k-mesh): from 5 s (bands at 47 k-points) to 10 s (bands at 320 k-points) on 4 vCPUs (AMD EPYC), summing to 38 s.", "BoltzTraP2, band interpolation and Boltzmann transport, 3 runs (2 atoms, 4 bands): from 8 s (47 irreducible k-points) to 11 s (256 irreducible k-points) on 4 vCPUs (AMD EPYC), summing to 29 s.", "Together these used 4.5 vCPU-minutes."]}}